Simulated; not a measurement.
{"formula": "Nb2F5", "space_group": "Im-3m", "property": "orbital make-up of the electronic states", "method": {"name": "r²SCAN, with Löwdin's projections of the states", "program": "our DFT code", "known_error": "In our tests on 61 crystals, our DFT code and VASP agreed within 0.05 eV on a centre and 1 point on a share nine times in ten, but another choice of orbitals often changes a share by 10 to 60% of itself, and typically moves a centre by 0.1 eV, or by 0.3 for an early metal's d and 0.7 for a metal's p."}, "notes": ["Our DFT code projects the states on free atoms' orbitals, made orthogonal by Löwdin's method, and our own script averages over energy, so counts and shares are approximate.", "A shell's centre is the mean energy of the middle 80% of its filled states, over all its element's atoms, and its marks are the means around their 10% and 90% points. Its count includes its share of the bonds, so a formally empty shell has one too.", "What a shell has below the lowest energy that is counted, as in the 2s bands of N, O and F, is left out, so its count can be short.", "Energies are from the valence-band top, and states are counted down to −12 eV. A shell may have gaps between its marks, so its centre is a mean and needn't be a level. Weight in a distant band can pull a mark far out, and the centre too.", "The shares of the highest filled and the lowest empty state are means over any states that are degenerate with them. Those within 0.3 eV can differ, since a flatter band nearby can outweigh that state.", "The rest of the states lies in shells that aren't named, such as most elements' outer s, or in no orbital, as between the atoms. Most metals' empty p shells aren't projected on, so their neighbours' counts and shares take in part of that weight.", "The remaining notes are on the crystal's structure and ground state.", "r²SCAN can choose the wrong magnetic order, or give one to a crystal that really has none."], "caution": "The crystal's structure or ground state is in some doubt; see the notes after the results.", "values": {"filled_shells": {"Nb 4d": {"electrons_per_atom": 3.2, "centre_eV": -3.75, "lower_mark_eV": -8.3, "upper_mark_eV": -1.2}, "F 2p": {"electrons_per_atom": 5.5, "centre_eV": -6.98, "lower_mark_eV": -8.3, "upper_mark_eV": -5.5}}, "shares_within_0.3_eV_of_the_valence_band_top_percent": {"Nb 4d": 66, "F 2p": 28, "the rest": 6}, "shares_within_0.3_eV_of_the_conduction_band_bottom_percent": {"Nb 4d": 67, "F 2p": 27, "the rest": 6}, "shares_of_the_highest_filled_state_percent": {"Nb 4d": 70, "F 2p": 28, "the rest": 2}, "shares_of_the_lowest_empty_state_percent": {"Nb 4d": 64, "F 2p": 27, "the rest": 8}, "other_spins_edge_below_the_valence_band_top_eV": 1.1, "other_spins_edge_above_the_conduction_band_bottom_eV": 0.91, "top_and_bottom_have_opposite_spins": true}, "structure": {"cell": {"a": 8.202}, "sites": [["Nb", "12e", 0.2404, 0, 0], ["F", "6b", 0, 0.5, 0.5], ["F", "24h", 0, 0.2514, 0.2514]], "relaxed_in": "r²SCAN", "starting_structure": "a measured one from the Crystallography Open Database"}, "ground_state": {"method": "r²SCAN", "program": "our DFT code", "energy_above_hull_meV_per_atom": 0, "magnetic_order": "ferromagnetic", "kind_of_order_is_decided_in_this_method": false}, "notes_on_the_results": {"notes": ["The remaining notes are on the crystal's structure and ground state.", "In r²SCAN, a gap as narrow as this crystal's is often half the real one, or less."]}, "run_times": {"this_property": ["Our DFT code, r²SCAN single point with density of states (21 atoms, 5×5×5 k-mesh, 10×10×10 k-mesh for the density of states, spin-polarised): 24 s on 16 vCPUs (AMD EPYC)."]}}